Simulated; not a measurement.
{"formula": "IrSe2", "space_group": "Pnma", "property": "relaxed structure and ground state", "method": {"name": "rev-vdW-DF2", "program": "VASP 6.6.1", "in_general": "The crystal is relaxed with density functional theory in VASP, a plane-wave PAW code, using rev-vdW-DF2, a nonlocal van der Waals functional, with spin. DFT starts from a learned potential's guess (PET-MAD or PET-OMat) where that lies near the starting structure, and from the starting structure too where the guess goes far. A few collinear magnetic orders are tried wherever a moment survives, and the relaxation keeps the starting symmetry unless such an order lowers it. All this is at 0 K, for perfectly ordered crystals, without zero-point energy, spin–orbit coupling or a Hubbard U. VASP gives the energies, forces and stresses, and our own optimiser moves the atoms and the cell, with the stress corrected for the finite cutoff."}, "values": {"volume_Å3_per_atom": 19.94, "density_g_per_cm3": 9.72, "formation_energy_eV_per_atom": -0.323, "band_gap_eV": 0.0, "magnetic_order": "none"}, "structure": {"cell": {"a": 21.131, "b": 3.782, "c": 5.988}, "sites": [["Ir", "4c", 0.0763, 0.25, 0.0711], ["Ir", "4c", 0.3053, 0.25, 0.0608], ["Se", "4c", 0.1211, 0.25, 0.4543], ["Se", "4c", 0.2614, 0.25, 0.6851], ["Se", "4c", 0.3618, 0.25, 0.4286], ["Se", "4c", 0.4915, 0.25, 0.7272]], "relaxed_in": "rev-vdW-DF2", "starting_structure": "a measured one from the Crystallography Open Database", "before_relaxation": {"space_group": "Pnma", "cell": {"a": 20.94, "b": 3.74, "c": 5.93}, "sites": [["Ir", "4c", 0.076, 0.25, 0.073], ["Ir", "4c", 0.304, 0.25, 0.058], ["Se", "4c", 0.121, 0.25, 0.455], ["Se", "4c", 0.263, 0.25, 0.676], ["Se", "4c", 0.363, 0.25, 0.426], ["Se", "4c", 0.493, 0.25, 0.73]]}}, "measured": ["Measured at an unlisted temperature: a = 20.940 Å, b = 3.740 Å and c = 5.930 Å (Wyckoff, Crystal Structures, volume 1, 1963; COD 9009096). The relaxed volume is 3.0% larger. In the measured cell, the relaxed fractional coordinates put every atom within 0.07 Å of its measured place."], "notes_on_the_results": {"notes": ["Relaxed IrSe₂: space group Pnma, 24 atoms in the primitive cell, 19.94 Å³ per atom, 9.72 g/cm³", "Neighbours: Ir1 has 6 Se at 2.45 to 2.55 Å [IrSe₆ octahedron, angles 82 to 101°]. Ir2 has 6 Se at 2.43 to 2.53 Å [IrSe₆ octahedron, angles 82 to 100°]. Se1 has 3 Ir (1 at 2.48 and 2 at 2.53 Å). Se2 has 3 Ir (1 at 2.43 and 2 at 2.47 Å) and 1 Se at 2.62 Å. Se3 has 3 Ir (2 at 2.45 and 1 at 2.51 Å) and 1 Se at 2.62 Å. Se4 has 3 Ir (1 at 2.53 and 2 at 2.55 Å). The shortest Ir–Ir distance is 3.78 Å.", "Formation energy: −0.323 eV per atom, from fcc Ir (space group Fm-3m) and trigonal Se (space group P3_121).", "Magnetism: no moments. No lower state came from starting with parallel spins.", "Band gap (rev-vdW-DF2): none, or under 0.05 eV, as the valence and conduction bands touch or nearly do. They are at most 0.03 eV apart, and the search goes no further. The density of states at the Fermi level, averaged over about 0.1 eV, is 0.07 per eV per atom."]}, "run_times": {"this_calculation": ["VASP, rev-vdW-DF2 single point, 5 runs (24 atoms): from 69 s (48 k-points, light settings) to 4.3 min (96 k-points) on 32 vCPUs, summing to 14 min.", "The learned potential PET-OMat, finite-difference Hessian to precondition DFT's relaxation (24 atoms): 11 s on 4 vCPUs (Intel Xeon).", "VASP, rev-vdW-DF2 relaxation (24 atoms, 20 k-points, 4 steps): 4.6 min on 32 vCPUs (AMD EPYC).", "VASP, rev-vdW-DF2 single point with band energies (24 atoms, 96 k-points, bands at 289 k-points): 16 min on 32 vCPUs (AMD EPYC).", "Together these used 19 vCPU-hours."]}}